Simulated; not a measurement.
{"formula": "Rb2O", "space_group": "Fm-3m", "property": "phonon spectrum", "method": {"name": "harmonic phonons by finite displacements in r²SCAN+rVV10", "program": "The DFT code for the forces and phonopy 4.13 for the interpolation, with our own scripts for the force constants and sums", "known_error": "In our tests of r²SCAN on insulators without moments, the highest optical frequency at Γ, without any longitudinal shift, was typically 1.3% from the measured one (91 crystals) and the entropy at 298 K 1.2% (62), with nine in ten within about 6 and 4%, but one soft polar mode was 30% too low."}, "notes": ["The force constants are from frozen waves at 11 distinct wavevectors, on a superlattice that is at least 23 Å across.", "The LO–TO splitting is from Born charges and ε∞ found by perturbation theory with r²SCAN.", "The optical frequencies at Γ are without the shift of the longitudinal modes.", "The sums over the modes are given whether or not the crystal survives to each temperature, and leave out anharmonicity and thermal expansion.", "An instability between the calculated wavevectors could be missed, as could a weak one to a uniform strain.", "The Debye temperature is that of a Debye spectrum with the same mean frequency, and can lie far from the usual one, which rests on the sound waves.", "The dispersion's lines are in the reciprocal axes of the conventional cell, and run from Γ up to the wave that doubles the primitive cell. A point with * is interpolated, which is least sure for the lowest branches, and can make a real mode imaginary. At ζ = 0 the longitudinal modes have their shift for that direction.", "The remaining notes are on the crystal's structure and ground state.", "The gap in r²SCAN+rVV10 is typically 20 to 30% too narrow, by our tests."], "values": {"has_imaginary_modes": false, "highest_frequency_cm-1": 314, "optical_frequencies_at_gamma_cm-1": [113, 113, 113, 190, 190, 190], "highest_longitudinal_frequency_at_gamma_cm-1": 314, "frequencies_at_zone_boundary_cm-1": {"X": [33, 48, 48, 118, 118, 143, 166, 166, 296], "L": [78, 78, 93, 93, 100, 112, 176, 176, 274]}, "dispersion_cm-1": {"(ζ, 0, 0)": {"ζ = 0": [0, 0, 0, 113, 113, 113, 190, 190, 314], "ζ = 1/4*": [15, 15, 50, 106, 115, 115, 187, 187, 310], "ζ = 1/2": [30, 30, 84, 95, 118, 118, 178, 178, 306], "ζ = 3/4*": [42, 42, 54, 119, 119, 129, 169, 169, 300], "ζ = 1": [33, 48, 48, 118, 118, 143, 166, 166, 296]}, "(ζ, ζ, 0)": {"ζ = 0": [0, 0, 0, 113, 113, 113, 190, 190, 314], "ζ = 1/4": [23, 44, 56, 106, 109, 117, 186, 186, 302], "ζ = 1/2": [40, 83, 87, 94, 101, 127, 176, 205, 267], "ζ = 3/4": [37, 62, 68, 109, 123, 138, 168, 203, 264], "ζ = 1": [33, 48, 48, 118, 118, 143, 166, 166, 296]}, "(ζ, ζ, ζ)": {"ζ = 0": [0, 0, 0, 113, 113, 113, 190, 190, 314], "ζ = 1/8*": [24, 24, 33, 112, 112, 113, 188, 188, 309], "ζ = 1/4*": [46, 46, 64, 107, 107, 113, 183, 183, 297], "ζ = 3/8*": [66, 66, 89, 100, 100, 112, 178, 178, 281], "ζ = 1/2": [78, 78, 93, 93, 100, 112, 176, 176, 274]}}, "density_of_states": {"bin_width_cm-1": 20, "percent_of_modes": [0, 4, 13, 10, 10, 18, 11, 0, 11, 8, 3, 1, 2, 4, 4, 1]}, "mean_frequency_cm-1": 130, "mean_frequency_by_element_cm-1": {"Rb": 90, "O": 208}, "debye_temperature_of_the_mean_frequency_K": 249, "widest_gap_cm-1": 23, "branch_groups": [{"branches": 6, "range_cm-1": [0, 143], "kinetic_energy_percent": {"Rb": 97}}, {"branches": 3, "range_cm-1": [166, 314], "kinetic_energy_percent": {"O": 94}}], "zero_point_energy_meV_per_atom": 24.1, "vibrational_free_energy_meV_per_atom": {"50 K": 23, "100 K": 17, "200 K": -9, "298 K": -47, "600 K": -205, "1000 K": -475}, "vibrational_entropy_J_per_K_mol_atoms": {"50 K": 6.9, "100 K": 17.2, "200 K": 31.8, "298 K": 41.1, "600 K": 58.2, "1000 K": 70.8}, "isochoric_heat_capacity_J_per_K_mol_atoms": {"50 K": 11.0, "100 K": 18.5, "200 K": 22.8, "298 K": 23.9, "600 K": 24.7, "1000 K": 24.8}, "isochoric_specific_heat_at_298_K_J_per_g_K": 0.384, "mean_on_site_force_constant_N_per_m": {"Rb": 48, "O": 44}, "rms_displacement_along_one_axis_at_298_K_Å": {"Rb": 0.145, "O": 0.142}, "rms_displacement_along_one_axis_at_0_K_Å": {"Rb": 0.052, "O": 0.076}}, "measured": ["Measured: heat capacity 74 J/(mol K) (298.15 K).", "Measured: heat capacity 74 J/(mol K), or 24.7 J/(K·mol of atoms) (298.15 K)."], "structure": {"cell": {"a": 6.691}, "sites": [["Rb", "8c", 0.25, 0.25, 0.25], ["O", "4a", 0, 0, 0]], "relaxed_in": "r²SCAN+rVV10", "starting_structure": "a measured one from the Crystallography Open Database"}, "ground_state": {"method": "r²SCAN+rVV10", "program": "dft", "energy_above_hull_meV_per_atom": 0, "magnetic_order": "none"}, "notes_on_the_results": {"notes": ["The zone's boundary is listed only where a wave doubles the cell. The softest mode there has 100% of its kinetic energy on Rb, and moves the atoms mostly along the wavevector. Rb moves furthest."]}, "run_times": {"this_property": ["r²SCAN+rVV10 single point, 3 runs (3 atoms, 8×8×8 k-mesh): 5 to 13 s each on 4 vCPUs (AMD EPYC), summing to 30 s.", "r²SCAN+rVV10 single point, 20 runs: from 7 s (6 atoms, 256 k-points) to 27 s (24 atoms, 64 k-points) on 16 vCPUs (AMD EPYC), summing to 6.2 min.", "r²SCAN DFPT permittivity and Born charges with their ground state (3 atoms, 6×6×6 k-mesh, further k-points of its own for the field's response): 7 s on 4 vCPUs (AMD EPYC).", "phonopy, phonon spectrum and thermal properties from given force constants (3 atoms): 1 s on 4 vCPUs (AMD EPYC).", "phonopy, phonon density of states from given force constants (3 atoms): 3 s on 4 vCPUs (AMD EPYC).", "phonopy, phonon dispersion from given force constants (3 atoms): 2 s on 4 vCPUs (AMD EPYC).", "Together these used 1.7 vCPU-hours."]}}